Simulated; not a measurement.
{"formula": "LaV3O9", "space_group": "P2_1/m", "property": "point defect", "of": {"defect": "interstitial O"}, "method": {"name": "r²SCAN supercell at one k-point, searched from several starting structures in PBEsol, corrected for its size, and set against HSE06's band edges", "program": "VASP 6.6.1, with our DFT code for the band edges and the permittivity, and pydefect 0.10.1 for the correction", "known_error": "This sort of defect wasn't checked systematically, but donors' levels deeper than 0.1 eV were 0.4 eV from measured ones on average, and anion vacancies' 0.6 eV; formation energies were 0.5 eV off for Schottky and Frenkel pairs, nearly all in halides, and a like calculation of neutral oxygen vacancies was 0.8 eV off."}, "notes": ["Charges from +2 to −2 were calculated, in a supercell of 78 atoms whose images lie 9.5 Å apart. There, at one mean-value k-point, away from Γ, VASP relaxed 16 defect structures with PBEsol, and then, with r²SCAN, the best at each charge that the defect held. A relaxation stops, often at its first step in the second functional, once it is predicted to gain under 4 meV more in the first or 8 meV in the second, and that gain is counted. One that runs out of steps may have up to 50 meV left. The size correction (after Kumagai and Oba) uses a static permittivity of 10 to 20 by axis.", "Each charge's spin was chosen in PBEsol, at a k-point that splits degenerate levels, so a higher one may be the true one. Only its likeliest places were calculated, so a lower one may have been missed. Only the nearest neighbours are listed, so longer bonds may be left out. In such a compound of V, HSE06's gap may be too wide as well as too narrow, and the levels' depths err with it. The edges' error also passes into the formation energies of charged states, and of those with a shallow or localised carrier.", "The remaining notes are on the crystal's structure and ground state.", "In our tests on thirteen oxides of pentavalent V, the gap in r²SCAN was from 13% narrower than the measured one to 30% wider, and more often wider."], "structure": {"cell": {"a": 4.974, "b": 9.489, "c": 7.44, "beta": 100.25}, "sites": [["La", "2e", 0.0784, 0.25, 0.0009], ["V", "2e", 0.7358, 0.25, 0.3487], ["V", "4f", 0.4441, 0.5725, 0.3011], ["O", "2e", 0.0654, 0.25, 0.3532], ["O", "2e", 0.6141, 0.25, 0.125], ["O", "2e", 0.7165, 0.25, 0.723], ["O", "4f", 0.2227, 0.0089, 0.1442], ["O", "4f", 0.2817, 0.1096, 0.7815], ["O", "4f", 0.3883, 0.5926, 0.5598]], "relaxed_in": "r²SCAN", "starting_structure": "a calculated one from the Materials Project"}, "values": {"host_band_gap_eV": 4.2, "stable_charges": [2, 0, -2], "further_charges_may_be_stable": true, "transition_levels": [{"charges": "+2/0", "above_valence_band_eV": 1.07, "below_conduction_band_eV": 3.13}, {"charges": "0/-2", "above_valence_band_eV": 2.94, "below_conduction_band_eV": 1.26}], "formation_energy_with_fermi_level_at_valence_band_top_eV": {"+2": 0.08, "+1": 1.26, "0": 2.21, "-1": 5.18, "-2": 8.1}, "formation_energy_with_fermi_level_in_mid_gap_eV": 2.21, "growth_for_these_energies": {"favours_the_defect": "most", "chemical_potentials_from_elements_at_0_K_eV": {"O": -1.1}, "in_equilibrium_with": ["the phases into which the crystal would decompose, in its place", "O₂ gas at 1000 K and 1 bar"]}, "opposite_growth": {"chemical_potentials_from_elements_at_0_K_eV": {"O": -1.38}, "in_equilibrium_with": ["the phases into which the crystal would decompose, in its place", "solid LaVO₄ from the Materials Project", "solid V₆O₁₃ from the Materials Project"], "adds_to_formation_energy_eV": 0.28}, "capture_of_a_carrier": {"charge_before": -2, "captures": "hole", "zero_phonon_line_eV": 2.92, "relaxation_energy_eV": 1.48, "mean_phonon_energy_meV": 44, "huang_rhys_factor": 33.7, "classical_barrier_to_nonradiative_capture_eV": 0.34, "emission_peak_if_radiative_eV": 1.43, "emission_width_at_300_K_eV": 0.72}}, "ground_state": {"method": "r²SCAN", "program": "our DFT code", "energy_above_hull_meV_per_atom": 14, "magnetic_order": "none"}, "notes_on_the_results": {"notes": ["Aligned by the mean electrostatic potential, HSE06's valence-band top lies 0.69 eV below r²SCAN's, and its conduction-band bottom 0.62 eV above r²SCAN's, whose gap is 2.89 eV with the supercell's settings. Unless it is said below, a deep level stays put while those edges move, so its depth changes by that edge's shift.", "The level (+2/0) takes more than one electron at once (negative U), and there the charge +1 lies 0.11 eV higher. The level (0/−2) takes more than one electron at once, but there the charge −1 lies 0.02 eV higher, so near that a negative U isn't shown.", "At a charge of −2, it has 1 V at 1.67 Å, and one O atom has moved 0.8 Å away from it. At a charge of 0, it has 1 O at 1.48 Å. At a charge of +2, it has 2 O at 1.44 Å.", "These energies put the crystal 14 meV per atom above its competing phases of other formulas, which is within the functional's error, so it is taken as level with them, which narrows the chemical potentials' range or fixes them. From its element at 0 K, whatever else that would form, it costs 1.10 eV less.", "At a charge of −2 the defect can capture a hole from the valence-band top, which frees 2.92 eV. The atoms then move, by 5.9 amu^½ Å in mass-weighted distance, and give 1.48 eV to phonons, so the emission peaks at 1.43 eV. Of that relaxation, 0.27 eV is the correction for the cell's size, mostly for the ions' polarisation beyond it. The motion and its forces are only those within the cell. By the forces that set off that motion, the phonons' mean energy is 44 meV, and so the Huang–Rhys factor is 34. That makes the band 0.60 eV wide at half its height in the cold, and 0.72 eV at 300 K. The two states' parabolas cross 0.34 eV up, which is the classical barrier to capture without light. Any error in HSE06's gap passes into these energies. This capture is at the level (−1/−2), 2.92 eV above the valence-band top and 1.29 eV below the conduction-band bottom. That isn't among the levels above, since the state at a charge of −1 misses being stable by 0.02 eV where it comes nearest. In that state, with one unpaired electron and 58% of the atoms' spin on one O, it has 1 V at 1.76 Å and 1 O at 2.12 Å. Stiff modes rule the phonons' mean energy, so the Huang–Rhys factor is a lower bound. The hole is taken from its band's edge, though by this method it first traps itself in this crystal, by 0.57 eV, which would lower the zero-phonon line by as much. In our tests in GaN, this method's emission peaks were 0.15 to 0.9 eV too low.", "O₂ is taken as no richer than at 1000 K and 1 bar, and all else is at 0 K. With the Fermi level less than 0.15 eV below the conduction-band bottom its energy is below zero, so it would form until it had pushed the Fermi level back."]}, "run_times": {"this_property": ["Our DFT code, r²SCAN single point (26 atoms, 24 k-points): 10 s on 4 vCPUs (AMD EPYC).", "Our DFT code, HSE06 single point with band energies (26 atoms, 24 k-points, bands at 3 k-points): 2.2 min on 16 vCPUs (AMD EPYC).", "Our DFT code, r²SCAN single point with band energies (26 atoms, 63 k-points, bands at 4 k-points): 9 s on 16 vCPUs (AMD EPYC).", "Our DFT code, r²SCAN DFPT Γ-point phonons, permittivity and Born charges with their ground state (26 atoms, 48 k-points, further k-points of its own for the field's response): 98 s on 16 vCPUs (AMD EPYC).", "pydefect, finite-size charge corrections, 17 runs: 2 to 3 s each on 4 vCPUs (AMD EPYC), summing to 44 s.", "Its runs, timed or not, include those on the perfect crystal, and any on an element, but not those behind its hull of competing phases."]}}